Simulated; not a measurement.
{"formula": "BaSr2AsN", "space_group": "P4/mmm", "property": "Seebeck coefficient against doping and temperature", "of": {"carriers": "holes"}, "method": {"name": "Boltzmann equation at a constant relaxation time, on r²SCAN's bands with spin–orbit coupling and without rVV10", "program": "The DFT code and BoltzTraP2 26.3.1", "known_error": "In our tests on six undoped semimetals at 300 K, it had the wrong sign in four, and missed the measured coefficients by 9 to 177 μV/K. In later tests with the DFT code on ScAs and WSi₂, whose bands overlap by over 1 eV, it had the right signs, and missed their small coefficients by up to 7 μV/K. In our tests on 18 doped crystals with gaps under 1 eV in r²SCAN, it missed 76 measured coefficients by 24 μV/K in the median, and nine in ten by under 100."}, "notes": ["BoltzTraP2 interpolated the bands from 205 k-points that symmetry leaves distinct, and misses further points near the edges by about 1 meV.", "The undoped values hang on the gap, and the coefficient above all on the assumption that electrons and holes have the same relaxation time.", "Each mass is that of one parabolic band with as many holes and the same conductivity or Seebeck coefficient. Those are of the holes alone, and count the undoped crystal's own among them.", "While one sign of carrier conducts, the coefficient depends on how the relaxation time changes with energy, and not on its length. The second set of values has scattering in proportion to the density of states, which in doped crystals missed measurements by more, nearly always falling short, and sometimes had the wrong sign.", "Doping only moves the Fermi level in the static crystal's bands, which is crude at 10²¹ per cm³. Phonon drag and polarons are left out, and whether the crystal can be so doped or so heated isn't calculated."], "caution": "Some of these results are doubtful; see the notes after them.", "structure": {"cell": {"a": 5.103, "c": 5.347}, "sites": [["Ba", "1a", 0, 0, 0], ["Sr", "2e", 0, 0.5, 0.5], ["As", "1c", 0.5, 0.5, 0], ["N", "1b", 0, 0, 0.5]], "relaxed_in": "r²SCAN+rVV10", "starting_structure": "a calculated one from the Alexandria database"}, "values": {"net_doping_per_cm3": [1e+18, 1e+19, 1e+20, 1e+21], "seebeck_coefficient_microvolt_per_K": {"300 K": [10, 205, 102, 50], "600 K": [-45, 39, 180, 87], "900 K": [-36, -8, 168, 116]}, "seebeck_coefficient_with_scattering_by_density_of_states_microvolt_per_K": {"300 K": [-97, 91, 40, 28], "600 K": [-93, -67, 61, 48], "900 K": [-89, -83, 3, 66]}, "seebeck_coefficient_by_axis_microvolt_per_K": {"a": {"300 K": [-86, 185, 84, 20], "600 K": [-177, -118, 124, 42], "900 K": [-186, -176, -2, 78]}, "c": {"300 K": [46, 210, 106, 53], "600 K": [27, 107, 192, 92], "900 K": [53, 81, 209, 120]}}, "conductivity_over_relaxation_time_1e18_per_ohm_m_s": {"300 K": [0.28, 0.68, 5.2, 41], "600 K": [1.7, 1.7, 5.0, 40], "900 K": [4.2, 4.1, 5.8, 40]}, "conductivity_over_relaxation_time_by_axis_1e18_per_ohm_m_s": {"a": {"300 K": [0.11, 0.22, 1.6, 6.0], "600 K": [0.88, 0.74, 1.3, 5.6], "900 K": [2.4, 2.2, 1.7, 5.3]}, "c": {"300 K": [0.61, 1.6, 13, 110], "600 K": [3.3, 3.5, 12, 110], "900 K": [8.0, 8.1, 14, 110]}}, "undoped_seebeck_coefficient_microvolt_per_K": {"300 K": -70, "600 K": -54, "900 K": -39}, "undoped_seebeck_coefficient_with_scattering_by_density_of_states_microvolt_per_K": {"300 K": -125, "600 K": -95, "900 K": -89}, "undoped_seebeck_coefficient_by_axis_microvolt_per_K": {"a": {"300 K": -162, "600 K": -183, "900 K": -187}, "c": {"300 K": -32, "600 K": 17, "900 K": 50}}, "undoped_conductivity_over_relaxation_time_1e18_per_ohm_m_s": {"300 K": 0.29, "600 K": 1.7, "900 K": 4.2}, "undoped_conductivity_over_relaxation_time_by_axis_1e18_per_ohm_m_s": {"a": {"300 K": 0.13, "600 K": 0.91, "900 K": 2.4}, "c": {"300 K": 0.62, "600 K": 3.3, "900 K": 8.0}}, "undoped_carriers_of_each_sign_per_cm3": {"300 K": 1.5e+18, "600 K": 1.1e+19, "900 K": 3.2e+19}, "fermi_level_below_the_valence_band_top_eV": {"300 K": [-0.04, 0.01, 0.11, 0.33], "600 K": [-0.06, -0.04, 0.08, 0.32], "900 K": [-0.07, -0.06, 0.03, 0.3]}, "conductivity_mass_in_electron_masses": {"300 K": [0.42, 0.44, 0.54, 0.69], "600 K": [0.53, 0.53, 0.58, 0.7], "900 K": [0.6, 0.6, 0.62, 0.71]}, "seebeck_mass_in_electron_masses": {"300 K": [0.56, 0.59, 0.79, 1.7], "600 K": [0.83, 0.84, 0.98, 1.5], "900 K": [1.1, 1.1, 1.2, 1.5]}, "highest_power_factor_over_relaxation_time_1e10_W_per_m_K2_s": {"300 K": 10, "600 K": 31, "900 K": 54}, "doping_at_that_power_factor_per_cm3": {"300 K": 9e+20, "600 K": 8e+20, "900 K": 9e+20}, "seebeck_coefficient_at_that_power_factor_microvolt_per_K": {"300 K": 54, "600 K": 96, "900 K": 123}, "with_a_coefficient_of_at_least_100_microvolt_per_K": {"highest_power_factor_over_relaxation_time_1e10_W_per_m_K2_s": {"300 K": 5.4, "600 K": 31}, "doping_at_that_power_factor_per_cm3": {"300 K": 1e+20, "600 K": 7e+20}, "seebeck_coefficient_at_that_power_factor_microvolt_per_K": {"300 K": 100, "600 K": 101}}, "gap_of_these_bands_eV": 0.07}, "ground_state": {"method": "r²SCAN+rVV10", "program": "dft", "energy_above_hull_meV_per_atom": 70, "magnetic_order": "none"}, "notes_on_the_results": {"notes": ["The undoped crystal's own electrons and holes change the coefficient by 10 μV/K or more up to 10¹⁹ per cm³ at 300 K, up to 10²⁰ at 600 K and up to 10²⁰ at 900 K, and the second set's often at heavier doping and lower temperature too. Those values, of which some even have their sign reversed, hang on the gap, and on giving electrons and holes the same relaxation time. r²SCAN usually makes a gap too narrow. HSE06 gives these bands a gap of 0.50 eV.", "The bands have a gap of 0.07 eV, against a gap of 0.07 eV without spin–orbit coupling. A narrow gap or an overlap can change much with the method, and these results with it.", "Within 0.3 eV of their top, the valence bands have maxima at Γ (one valley).", "If the real crystal has a gap, even HSE06 may leave it too narrow or closed, since the structure was relaxed without one, which can move the bonds that set it.", "The values without an axis are for grains of all orientations side by side. It can conduct under 5% as well in the plane of a and b as it does at best, so the coefficient there is of little use, and a few carriers of the other sign can set it.", "The highest power factor is sought among the dopings of 10¹⁷ to 10²¹ per cm³ that give the coefficient the carriers' own sign, and leave the Fermi level within 0.5 eV of the gap. At 300 and 600 K its coefficient is under 100 μV/K in size, so the carriers' own conduction of heat would leave a poor thermoelectric.", "The remaining notes are on the crystal's structure and ground state.", "The ground state's bands, in r²SCAN+rVV10, touch or overlap only slightly, and that functional can close a real gap."]}, "run_times": {"this_property": ["r²SCAN single point, 2 runs (5 atoms): 5 s (5×5×5 k-mesh) and 11 s (588 k-points) on 4 vCPUs (AMD EPYC).", "r²SCAN single point with band energies, 2 runs (5 atoms, 320 k-points): 8 s (bands at 3 k-points) and 13 s (bands at 165 k-points) on 4 vCPUs (AMD EPYC).", "r²SCAN+SOC single point with band energies, 4 runs (5 atoms, 360 k-points): from 11 s (bands at 36 k-points) to 39 s (bands at 73 k-points) on 16 vCPUs (Intel Xeon), summing to 93 s.", "BoltzTraP2, band interpolation and Boltzmann transport (5 atoms, 11 bands, 205 irreducible k-points): 11 s on 4 vCPUs (AMD EPYC).", "BoltzTraP2, band interpolation and search for valleys (5 atoms, 11 bands, 205 irreducible k-points): 7 s on 4 vCPUs (AMD EPYC).", "Together these used 28 vCPU-minutes."]}}